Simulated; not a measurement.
{"step": "AlH3Cl* + RuCl3* → RuHCl3* + AlH2Cl*", "face": "RuAl(100)", "about": "Part of a network of reactions for the thermal atomic layer deposition of RuAl on itself. The slab was cut from the crystal at rev-vdW-DF2's lattice (a = 2.993 Å), and is 8.8 Å thick, with its lowest 57% of atoms held and Al outermost. In rev-vdW-DF2 it had the lowest surface energy of 8 endings of 5 low-index faces that aren't polar, each in its smallest cell, at chemical potentials midway between those of the film's equilibria with its two neighbouring solids. In rev-vdW-DF2's tests of this slab with Cl, CO and an adatom, a finer k-mesh than the energies' moved an energy of adsorption by up to 0.02 eV (0.9%), a wider cell (where the site was the same) by 0.02 eV (0.9%), and more held layers by 0.02 eV (1.2%), where the percentages are of those energies' mean size.", "method": "Plane-wave PAW DFT in our DFT code. rev-vdW-DF2 made the structures and vibrations, from starts that learned potentials proposed, and r²SCAN+rVV10, optB88-vdW and RPBE are single points on those structures. optB88-vdW is close kin to rev-vdW-DF2, so their agreement shows little, and RPBE has no dispersion, so it binds large fragments too weakly. A star marks what is adsorbed. Each fragment is alone in its cell on a clean face, where a film that grows is crowded and rough. Energies are electronic, with no zero-point energy unless they say so. The slab is Al48Ru36, with its lowest 48 atoms held, in a cell of 1.07 nm² by 25 Å, with a dipole correction. Its k-mesh is 2×2 shifted for structures and 3×3 for energies, which are extrapolated from a Gaussian smearing of 0.2 eV. Each energy had a search for lower electronic states. rev-vdW-DF2's also tested for a magnet, and the other methods have spin only where it found one. Wavenumbers are with the slab held still, so by the reduced mass the stretch of a bond to one of its atoms is too low, by up to about half where that atom is much the lighter. Reactants and products are each at their lowest found, and apart, from runs that aren't among those timed here. Atoms count as bonded within 1.22 times the sum of their covalent radii plus 0.1 Å, and hollows of different stacking aren't told apart.", "search": "The learned potential PET-MAD began 18 scans and 40 guesses with the bonds half made, and refined the lowest, which it also tried at 24 other places. Another learned potential climbed from 32 copies of the lowest tops. DFT tried 2 of the lowest paths, and a lower one may exist. Moves between sites and conformers are taken to be faster than the step. One calculator jumped between all these structures, which is the likely cause of any warning on its trajectory's energy.", "known_errors": ["Against 15 barriers of small molecules on Ru, Rh, Ir and NiAl, derived from measurements (three are those of functionals that match molecular beams, one of them RPBE), the mean absolute error was 0.41 eV (46% of the mean size) in rev-vdW-DF2, 0.50 (55%) in r²SCAN+rVV10, 0.35 (39%) in optB88-vdW and 0.16 (18%) in RPBE. On average rev-vdW-DF2 put the 7 from the gas 0.56 eV (77%) too low, the 5 splittings on the surface 0.29 eV (31%) too low and the 3 recombinations 0.28 eV (22%) too high. In rev-vdW-DF2, 29 differences between them of over 0.2 eV (0.87 on average) were 58% off, and 86% had the right sign. So rev-vdW-DF2 missed our pass mark (0.2 eV and 25%, with differences under 50% off and 85% right in sign). RPBE met it. Trends between faces are barely tested. No measured case had a halogen, a precursor or a large ligand, or was on Mo or a silicide.", "In all 26 whole reactions that were checked against tabulated enthalpies (of metal halides, carbonyls and RuO₄), all four methods put the way from the gaseous precursor to the film too far uphill, by a mean 1.6 to 1.9 eV a molecule (47% to 57% of the mean size). Their spread doesn't show this error, and how it's shared among the steps is unknown.", "A random 162 steps were searched again on PET-MAD alone, about three times as hard and from another seed. In rev-vdW-DF2 its top was over 0.1 eV lower (about 14% of a typical barrier) in 24, and that much higher in 11. Only 10 of the lower ones were converged saddles that lead to the products, and those were at most 0.5 eV lower.", "As a test of the program alone, VASP made r²SCAN+rVV10 single points on the same structures for 1099 steps of smaller fragments without spin. Its barriers differed from our DFT code's by a mean 0.004 eV (0.6% of their mean size), and by at most 0.03."], "outcome": "In DFT a rough band between a minimum of the reactants and one of the products showed no saddle above both, so the top is the highest minimum on it.", "top_above_the_reactants_eV": {"rev-vdW-DF2": 0.82, "r²SCAN+rVV10": 0.88, "optB88-vdW": 0.77, "RPBE": 0.94, "range": "0.17 eV, 20% of their mean size (0.11 eV without RPBE)"}, "reaction_energy_eV": {"rev-vdW-DF2": -0.23, "r²SCAN+rVV10": -0.44, "optB88-vdW": -0.21, "RPBE": -0.24, "range": "0.23 eV, 82% of their mean size (0.23 eV without RPBE)", "signs": "agree"}, "rates": {"about": "By transition-state theory, at kT/h over the highest in free energy of the top and the two sides, with no tunnelling, diffusion or count of equivalent paths. Where two fragments meet, a constant is per site, and is to be multiplied by both coverages. The adsorbate's atoms vibrate harmonically on a rigid slab, with imaginary modes and those under 50 cm⁻¹ raised to that, which understates the entropy of what is loosely bound.", "°C": [200, 300, 400], "forward": {"rev-vdW-DF2_zero_point_change_to_the_top_eV": -0.02, "rev-vdW-DF2_prefactor_over_the_top_at_300_°C_per_s": "6.7e+13", "log10_rate_constant_per_s": {"rev-vdW-DF2": [5.2, 6.9, 8.0], "r²SCAN+rVV10": [4.6, 6.3, 7.5], "optB88-vdW": [5.7, 7.3, 8.4], "RPBE": [3.9, 5.8, 7.1], "range": [1.8, 1.5, 1.3], "range_without_RPBE": [1.1, 1.0, 0.9]}}, "backward": {"rev-vdW-DF2_zero_point_change_to_the_top_eV": -0.05, "rev-vdW-DF2_prefactor_over_the_top_at_300_°C_per_s": "6.6e+13", "log10_rate_constant_per_s": {"rev-vdW-DF2": [3.1, 5.1, 6.5], "r²SCAN+rVV10": [0.2, 2.7, 4.5], "optB88-vdW": [3.8, 5.7, 7.0], "RPBE": [1.6, 3.9, 5.5], "range": [3.6, 3.0, 2.5], "range_without_RPBE": [3.6, 3.0, 2.5]}}}, "in_rev-vdW-DF2": {"apart": {"AlH3Cl*": "Al to 4 Al and 1 Ru; Cl to 1 Al; H to 1 Al (×3)", "RuCl3*": "Ru to 4 Al and 1 Ru; Cl to 1 Al (×3)", "AlH2Cl*": "Al to 4 Al and 1 Ru; H to 1 Al (×2)", "RuHCl3*": "Ru to 4 Al; Cl to 1 Al (×3); H to 1 Al"}, "along_the_path": {"before": {"eV_against_the_top_on_the_structures_mesh": 0.0, "parting_Al1–H4_Å": 1.59, "forming_H4–Ru6_Å": 3.5, "bonded": "Al to 4 Al and 1 Ru; Cl to 1 Al (×4); H to 1 Al (×2); Ru to 4 Al and 1 Ru"}, "top": {"eV_against_the_top_on_the_structures_mesh": 0.0, "parting_Al1–H4_Å": 1.59, "forming_H4–Ru6_Å": 3.5, "bonded": "Al to 4 Al and 1 Ru; Cl to 1 Al (×4); H to 1 Al (×2); Ru to 4 Al and 1 Ru"}, "after": {"eV_against_the_top_on_the_structures_mesh": -1.0, "parting_Al1–H4_Å": 2.58, "forming_H4–Ru6_Å": 1.67, "bonded": "Al to 4 Al and 1 Ru; Cl to 1 Al (×4); H to 1 Al (×3); Ru to 4 Al"}}, "at_the_top": {"bonds_to_the_slab_Å": {"Al1–Al(s)": [2.67, 2.69, 2.88, 2.95], "Al1–Ru(s)": [2.85], "Cl2–Al(s)": [2.25], "H3–Al(s)": [1.69], "H5–Al(s)": [1.77], "Ru6–Al(s)": [2.45, 2.59, 2.62, 2.7], "Ru6–Ru(s)": [3.05], "Cl7–Al(s)": [2.29], "Cl8–Al(s)": [2.27], "Cl9–Al(s)": [2.27]}, "own_bonds_Å": {"Al1–Cl2": 2.61, "Al1–H3": 1.81, "Al1–H4": 1.59, "Al1–H5": 1.72, "Ru6–Cl7": 2.39, "Ru6–Cl8": 2.78, "Ru6–Cl9": 2.4}, "bader_charge_e": -4.07, "bader_charges_e": {"Al1": 1.99, "Cl2": -0.87, "H3": -0.84, "H4": -0.66, "H5": -0.82, "Ru6": -0.71, "Cl7": -0.7, "Cl8": -0.77, "Cl9": -0.71}, "work_function_eV": {"clean": 3.36, "with_it": 5.09}, "d_band_centre_of_the_bonded_atoms_when_clean_eV": -1.24, "largest_move_of_a_slab_atom_Å": 0.29, "wavenumbers_cm-1": "43 51 70 75 80 92 106 124 135 170 196 205 208 228 241 260 276 300 310 559 669 733 1120 1224 1357 1513 1849", "structure_Å": "Al1 0.00 0.00 1.85; Cl2 0.44 -2.51 2.39; H3 -0.45 1.75 1.79; H4 1.00 0.26 3.05; H5 -1.66 -0.45 1.89; Ru6 4.22 0.72 1.73; Cl7 3.62 2.94 2.35; Cl8 6.79 1.41 2.49; Cl9 4.70 -1.54 2.37; Ru(s) 0.18 -0.16 -0.99; Al(s) -0.33 2.01 0.12; Al(s) 2.35 0.27 0.20; Al(s) -2.00 -0.59 0.16; Al(s) 0.59 -2.34 0.15; Ru(s) 4.32 0.68 -1.32; Al(s) 3.87 2.74 0.09; Al(s) 6.33 1.11 0.29; Al(s) 4.70 -1.38 0.10"}}, "notes": ["Another path has a saddle in rev-vdW-DF2, at +0.33 eV from this top."], "doubts": ["Some of these results are doubtful; see the notes after them."], "notes_on_the_results": {"doubts": ["RuCl3* is 0.34 eV higher in rev-vdW-DF2 in the lowest pose found with no bond past the usual limit."]}, "run_times": ["a search for a fragment's poses with the learned potential PET-MAD (89 atoms): 236 s on 16 vCPUs (AMD EPYC).", "a search for a step's saddles with the learned potential PET-MAD (93 atoms): 1,193 s on 16 vCPUs (AMD EPYC).", "rev-vdW-DF2 search for a saddle and its ends in our DFT code, with the learned potential PET-MAD choosing the steps (93 atoms): 1,620 s on 16 vCPUs (AMD EPYC).", "rev-vdW-DF2 relaxation of a slab in our DFT code (84 atoms): 28 s on 16 vCPUs (AMD EPYC).", "rev-vdW-DF2 single point on a slab in our DFT code, with a search for lower electronic states, 3 runs (84 to 93 atoms): 19 to 235 s each on 16 vCPUs (AMD EPYC).", "r²SCAN+rVV10 single point on a slab in our DFT code, with a search for lower electronic states, 2 runs (84 to 93 atoms): 89 to 186 s each on 16 vCPUs (AMD EPYC).", "optB88-vdW single point on a slab in our DFT code, with a search for lower electronic states, 2 runs (84 to 93 atoms): 42 to 95 s each on 16 vCPUs (AMD EPYC, Intel Xeon).", "RPBE single point on a slab in our DFT code, with a search for lower electronic states, 2 runs (84 to 93 atoms): 21 to 39 s each on 16 vCPUs (AMD EPYC).", "searches for saddles and their ends with a learned potential, and not DFT (93 atoms): 36 s on one shared H100.", "rev-vdW-DF2 force constants of an adsorbate by finite differences in our DFT code, 2 runs (93 atoms): 343 to 442 s each on 16 vCPUs (AMD EPYC)."]}